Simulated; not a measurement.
{"formula": "TlSrNpBr6", "space_group": "P-31c", "property": "relaxed structure and formation energy", "method": {"name": "r²SCAN+U (U = 1 eV on Np)", "program": "dft", "known_error": "On 18 oxides and halides of Np and Pu in our tests, each left out of the fit of its elements' energies, it missed measured formation enthalpies by 0.04 eV per atom on average, but, partly against estimated enthalpies, it put some halides 0.05 to 0.27 too low."}, "notes": ["A learned potential took the relaxation's first steps, and DFT finished it. No distortion of lower symmetry was looked for, except any that an order of spins or orbitals brings, so the crystal may be unstable against one.", "The values with spin–orbit coupling rest on a further run, with no atom moved and the spins started along c. All the others leave it out.", "The hull is built from a list of measured and predicted phases of these elements, in the same method. Most of those were relaxed by a learned potential and then loosely by DFT, which in a few left the potential's cell as it was.", "The energies of the metals with a U, and of O₂, F₂ and Cl₂, each have a shift that is fitted to measured formation enthalpies.", "In our tests on halides, partly against estimated enthalpies, the method favoured trivalent Np too much, by up to 0.25 eV per atom, which bears on the energy above the hull.", "Our list of phases has no other structure of this formula, so none was compared.", "The moments on neptunium are the spins alone, without the orbital moment, which opposes the spin and is usually as large or larger. The real moments on neptunium, and their order, may be quite different, or they may vanish.", "Neptunium has no stable isotope, so this crystal is radioactive.", "The formation energy isn't corrected for spin–orbit coupling.", "In our tests on NpO₂ and PuO₂, the gap in r²SCAN+U was 0.9 to 1.4 eV too narrow (against the measured gaps in McCleskey et al., J. Appl. Phys. 113, 013515, 2013).", "With spin–orbit coupling a gap in r²SCAN+U is usually too narrow, so it needn't be nearer the real one than the gap without.", "r²SCAN+U can choose the wrong magnetic order, or give one to a crystal that really has none."], "caution": "Some of these results are doubtful; see the notes after them.", "structure": {"cell": {"a": 7.811, "c": 13.683}, "sites": [["Tl", "2b", 0, 0, 0], ["Sr", "2c", "1/3", "2/3", 0.25], ["Np", "2d", "2/3", "1/3", 0.25], ["Br", "12i", 0.0129, 0.3682, 0.6309]], "relaxed_in": "r²SCAN+U (U = 1 eV on Np)", "before_relaxation": {"source": "a calculated one from the Alexandria database", "space_group": "P-31c", "cell": {"a": 7.799, "c": 14.071}, "sites": [["Tl", "2b", 0, 0, 0], ["Sr", "2c", "1/3", "2/3", 0.25], ["Np", "2d", "2/3", "1/3", 0.25], ["Br", "12i", 0.0164, 0.3718, 0.633]]}}, "values": {"formation_energy_eV_per_atom": -1.874, "energy_above_hull_meV_per_atom": 46, "band_gap_eV": 2.85, "gap_is_direct": true, "least_direct_gap_eV": 2.85, "density_g_per_cm3": 4.63, "volume_Å3_per_atom": 40.17, "magnetic_order": "ferromagnetic", "kind_of_order_is_decided_in_this_method": false, "net_moment_μB_per_formula_unit": 4.0, "band_gap_with_spin_orbit_eV": 2.7, "dimensions_of_bonding": 3, "is_polar": false, "nearest_neighbours_Å": {"Np–Br": 2.92, "Sr–Br": 3.05, "Tl–Br": 3.35}, "neighbours": {"Tl": "6 Br at 3.35 Å [TlBr₆ octahedron, angles 86 to 94°]", "Sr": "6 Br at 3.05 Å [SrBr₆ octahedron, angles 80 to 94°]", "Np": "6 Br at 2.92 Å [NpBr₆ octahedron, angles 84 to 92°]", "Br": "1 Np at 2.92 Å, 1 Sr at 3.05 Å and 1 Tl at 3.35 Å"}, "lowest_mixture_of_other_formulas": [{"formula": "Tl2NpBr5", "space_group": "Pnma", "share_of_atoms": 0.444, "formation_energy_eV_per_atom": -1.516, "structure_is_by_analogy": true}, {"formula": "SrBr2", "space_group": "Pnma", "share_of_atoms": 0.333, "formation_energy_eV_per_atom": -2.42, "structure_is_from": "the Materials Project"}, {"formula": "NpBr3", "space_group": "P6_3/m", "share_of_atoms": 0.222, "formation_energy_eV_per_atom": -1.975, "structure_is_from": "the Materials Project"}], "energy_above_that_mixture_meV_per_atom": 46}, "notes_on_the_results": {"notes": ["Through its 6 Br, Tl shares corners with 6 Sr and 6 Np. Through its 6 Br, Sr shares edges with 3 Np, and corners with 6 Tl. Through its 6 Br, Np shares edges with 3 Sr, and corners with 6 Tl.", "The formation energy is relative to hcp Tl, fcc Sr (ferromagnetic in r²SCAN, unlike the real metal; the moments lower that metal by about 8 meV per Sr atom), Np's fitted energy and solid Br₂.", "The magnetic order is undecided, since the lowest states are too close to rank with confidence. The spins lie 7.8 Å or more apart and hardly couple, so they would be paramagnetic at all but the lowest temperatures.", "Occupations of the f shells' natural orbitals, out of 1 for each spin, with U = 1 eV on Np: Np, majority 1.00 × 4, 0.04, 0.02 × 2 and minority 0.04, 0.03 × 2, 0.01 × 3, 0.00. These 5f orbitals are found without spin–orbit coupling, which would mix them, so the real states are combinations of them.", "The electrons with a U may settle in several states, and this is the lowest that a search found in this cell.", "The band gap is direct, at a point near k = (0.2, 0.07, 0). Both edges of the gap belong to the majority spin. The conduction bands are as low at M, to within 0.01 eV. Here k is in the reciprocal axes of the conventional cell."]}, "run_times": {"relaxation_and_ground_state": ["The learned potential PET-OMat, first guess at the structure, which DFT may not use (18 atoms): 8 s on 4 vCPUs (Intel Xeon).", "r²SCAN+U single point, 7 runs (18 atoms, spin-polarised): from 40 s (12 k-points, light settings) to 84 s (18 k-points) on 4 vCPUs (Intel Xeon), summing to 7.9 min.", "r²SCAN+U single point, 4 runs (36 atoms, spin-polarised, light settings): from 20 s (9 k-points) to 85 s (16 k-points) on 16 vCPUs (Intel Xeon), summing to 4.2 min.", "r²SCAN+U search for the lowest filling of the orbitals, 2 runs (18 atoms, spin-polarised, light settings): 26 s (4 k-points) and 44 s (2×2×2 k-mesh) on 4 vCPUs (Intel Xeon).", "r²SCAN+U relaxation, 3 runs (18 atoms, spin-polarised): from 95 s to 2.0 min (both of those: 75 k-points, 2 steps) on 16 vCPUs (Intel Xeon), summing to 5.3 min.", "r²SCAN+U single point with band energies, 3 runs (18 atoms, spin-polarised): from 44 s (12 k-points, bands at 15 k-points) to 72 s (75 k-points, bands at 30 k-points) on 16 vCPUs (Intel Xeon), summing to 3.1 min.", "r²SCAN+U+SOC single point with band energies, 2 runs (18 atoms, 12 k-points): 3.8 min (bands at 15 k-points) and 13 min (with a search for the band edges over many further k-points) on 16 vCPUs (Intel Xeon).", "Together these used 8.5 vCPU-hours."]}}